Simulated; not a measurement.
{"formula": "C2H3BF4LiN", "space_group": "P2_1/c", "property": "lattice thermal conductivity", "of": {"temperature_K": 600}, "method": {"name": "the phonons' Boltzmann equation with three-phonon, four-phonon and isotope scattering, and wave-like tunnelling between branches, on forces from r²SCAN+rVV10", "program": "The DFT code, phono3py 4.13 and FourPhonon 1.3, with our own scripts for the force constants", "known_error": "In our tests near 300 K, some in PBEsol, crystals that were too anharmonic for this method or had imaginary modes came out at 0.3 to 4 times the measured value."}, "notes": ["An element's sites are numbered in the order in which the structure lists them.", "Wavevectors q are in the reciprocal axes of the conventional cell.", "The remaining notes are on the crystal's structure and ground state.", "The gap in r²SCAN+rVV10 is typically 20 to 30% too narrow, by our tests."], "caution": "Some of these results are doubtful; see the notes after them.", "values": {"conductivity_W_per_m_K": null}, "structure": {"cell": {"a": 7.588, "b": 8.522, "c": 8.064, "beta": 97.06}, "sites": [["Li", "4e", 0.0885, 0.1116, 0.2662], ["B", "4e", 0.2011, 0.0812, 0.6426], ["C", "4e", 0.2857, 0.6139, 0.5453], ["C", "4e", 0.3851, 0.7255, 0.4606], ["N", "4e", 0.2071, 0.5246, 0.6143], ["H", "4e", 0.2946, 0.7011, 0.8788], ["H", "4e", 0.4738, 0.6631, 0.3867], ["H", "4e", 0.4648, 0.7012, 0.0518], ["F", "4e", 0.067, 0.1885, 0.6739], ["F", "4e", 0.1385, 0.5712, 0.1724], ["F", "4e", 0.2283, 0.0928, 0.4735], ["F", "4e", 0.3562, 0.1111, 0.7444]], "relaxed_in": "r²SCAN+rVV10", "starting_structure": "a measured one from the Crystallography Open Database"}, "ground_state": {"method": "r²SCAN+rVV10", "program": "dft", "energy_above_hull_meV_per_atom": 178, "magnetic_order": "none"}, "notes_on_the_results": {"notes": ["The conductivity isn't settled, since at 600 K the calculated widths of its phonons are on average 72.2% of their frequencies, counting none as over 100%, and we trust this perturbation theory only up to 8%. Without four-phonon scattering, whose calculated rates are unsure once they are so high, the mean width would be 15.0%. The fitted force constants give no imaginary phonon.", "Much of the heat would pass by tunnelling between modes, which this method overestimates in a crystal of weakly bound layers, chains or molecules. The solution itself came to 3.45 W/(m K), as a mean over directions. That and the figures below may be far off, and count as no values. In our tests, crystals that were too anharmonic mostly came out at 0.4 to 0.9 times their measured conductivities, but CuI at 4 times. The force constants were fitted to the forces in 70 randomly displaced supercells, with Born charges found by perturbation theory with r²SCAN.", "By direction, the solution came to 3.56 W/(m K) along a, 3.53 along b and 3.39 along c, and its principal values are 2.91, 3.53 and 3.92. The lowest lies 37° from the normal to a and b. The lowest isn't settled, since much of it is tunnelling between modes, which this method overestimates across weakly bound layers or chains.", "The heat capacity is 2.87 MJ/(m³ K). In displacements as large as classical thermal motion's, the cubic forces are 24% of the harmonic ones. The strongest bonds set that figure, which says little of a loosely held atom. Over all the modes, most of which carry little heat, the phonons' widths are on average 72.2% of their frequencies, and would be 15.0% without four-phonon scattering. Four-phonon collisions make 75% of the scattering of those that carry the heat.", "Half of the heat is carried by phonons below 440 cm⁻¹, and nine tenths below 1144, in a spectrum that reaches 3146 and whose widest gap runs from 1449 to 2339. Half is carried by free paths of over 0.04 nm, in modes that hold 3.7% of the heat capacity. Half is carried by phonons that are faster than 0.98 km/s, and half by those that live longer than 0.05 ps. These medians follow whichever modes still carry the heat, so more scattering can raise them.", "By frequency, in steps of 200 cm⁻¹ from zero, the shares of the heat are 34, 11, 34, 0, 0 and 20%, with 1% above 1200. By branch, counted from the lowest at each wavevector, the first 6 carry 14, 9, 4, 0, 0 and 0%, and the other 138 together 72%.", "These are the 8 modes with the largest shares of the heat on this mesh of 75 wavevectors, each with its number of equivalent wavevectors, its frequency, speed and lifetime, and their joint share: branch 1 at q = (1/5, 0, 1/5), ×2, 23 cm⁻¹, 1.6 km/s, 0.32 ps, 4.5%; branch 1 at q = (1/5, 0, −1/5), ×2, 20 cm⁻¹, 1.8 km/s, 0.16 ps, 3.2%; branch 2 at q = (1/5, 0, −1/5), ×2, 30 cm⁻¹, 2.3 km/s, 0.07 ps, 2.4%; branch 3 at q = (1/5, 0, 0), ×2, 30 cm⁻¹, 3.0 km/s, 0.04 ps, 2.4%; branch 76 at q = (1/5, 0, 0), ×2, 481 cm⁻¹, 2.4 km/s, 0.10 ps, 2.4%; branch 114 at q = (2/5, 0, −1/5), ×2, 1153 cm⁻¹, 2.4 km/s, 0.11 ps, 1.7%; branch 2 at q = (2/5, 0, 0), ×2, 35 cm⁻¹, 1.5 km/s, 0.13 ps, 1.6%; branch 2 at q = (1/5, 0, 0), ×2, 19 cm⁻¹, 2.2 km/s, 0.05 ps, 1.6%. The modes nearest Γ also stand for the longer waves that the mesh misses, so their shares, and those of the lowest frequencies, depend on the mesh. The four-phonon rates are sampled at random, so the lifetime and share of a mode that is scattered mostly that way can be far off.", "It would be 3% higher without four-phonon scattering, the same with one isotope of each element, and the same by relaxation times, which treat every collision as resisting the flow. Tunnelling between modes gives 100% of it, or 3.4 W/(m K), which is left out of the shares of the heat above. In grains of 100 nm, whose walls scatter every phonon, it is 3.45 W/(m K), or 100% as much. That includes 3.4 W/(m K) of tunnelling, which was calculated again with the walls' scattering added to the modes' widths. Of the heat in those grains, tunnelling aside, half is carried below 440 cm⁻¹ and nine tenths below 1144, and the lowest three branches carry 27%. Tunnelling isn't calculated again for the mean values without four-phonon scattering and with one isotope of each element, but is held at 3.4 W/(m K).", "By the fitted force constants, the lowest optical mode at Γ is 39 cm⁻¹, with 90% of its kinetic energy on F (54% on F4 and 28% on F1); and the lowest mode of the waves that double the cell, at q = (0, 0, 1/2), is 32 cm⁻¹, with 74% of its kinetic energy on F (35% on F4 and 21% on F1). Under 40 cm⁻¹ the fit can be off by tens of cm⁻¹, and can hide a weak instability. A mode can be low because its atoms are heavy, so these shares needn't show which atom is held most loosely.", "At 600 K its phonons are strongly damped. Heat then also shifts their frequencies, which is left out, and can change the value by a third or more. The widths and the four-phonon share may be too high, and the conductivity too low, since the crystal has stiff bonds, with phonons up to 3146 cm⁻¹, and where such bonds swing, as in a molecular ion, this method can overstate four-phonon scattering. Hydrogen's zero-point motion is large, and its effect on the force constants is left out. In our test, r²SCAN gave LiH 1.5 times its measured conductivity, and NaH 3 times a pressed pellet's.", "A separate calculation of its harmonic spectrum, by frozen waves, found no imaginary mode at its own wavevectors.", "The remaining notes are on the crystal's structure and ground state.", "Its volume ends 9% smaller than in the measured structure from which it began. The calculation leaves out thermal and zero-point expansion."]}, "run_times": {"this_property": ["Drawing of randomly displaced supercells: 10 s on 4 vCPUs (AMD EPYC).", "r²SCAN+rVV10 single point, 74 runs: from 4 s (144 atoms, 2 k-points) to 39 s (240 atoms, 2 k-points) on 16 vCPUs, summing to 18 min.", "r²SCAN DFPT permittivity and Born charges with their ground state (48 atoms, 3×3×3 k-mesh, further k-points of its own for the field's response): 19 s on 16 vCPUs (Intel Xeon).", "phono3py and FourPhonon, phonon Boltzmann transport with three-phonon scattering and randomly sampled four-phonon processes, after a fit of force constants to given forces (48 atoms, 75 three-phonon q-points): 22 min on 16 vCPUs (Intel Xeon).", "Together these used 11 vCPU-hours."]}}